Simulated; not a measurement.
{"formula": "RbCe2CuS4", "space_group": "Cmcm", "property": "relaxed structure and formation energy", "method": {"name": "r²SCAN+rVV10", "program": "dft", "known_error": "On compounds with a large volume per atom in our tests, it missed measured formation enthalpies by 0.06 eV per atom and volumes by 1.7% on average. Its competing phases and elements may have used any of our builds. Put on one zero, their energies agreed within 0.13 meV per atom in nine of ten, but about one magnetic run in fifty ended in another state."}, "notes": ["A learned potential took the relaxation's first steps, and DFT finished it. No distortion of lower symmetry was looked for, except any that an order of spins or orbitals brings, so the crystal may be unstable against one.", "The hull is built from a list of measured and predicted phases of these elements, in the same method. Most of those were relaxed by a learned potential and then loosely by DFT, which in a few left the potential's cell as it was.", "In our tests the cohesive energies of 22 transition metals missed by 0.4 eV per atom on average, and a compound carries its elements' errors in proportion.", "A label such as S1 counts that element's sites, in the structure's order.", "The formation energy is relative to bcc Rb, fcc Ce, fcc Cu and orthorhombic S₈.", "Our list of phases has no other structure of this formula, so none was compared.", "r²SCAN leaves the 4f electron of trivalent Ce at the Fermi level, which can make an insulator a metal. A partly filled 4f shell has several states in r²SCAN, and a calculation can end in one that is up to 0.1 eV per atom above the lowest.", "Its gap is called direct or indirect in the zone of the magnetic cell, which is twice as large as the crystal's primitive cell and folds its bands.", "Beside the open 4f shell of trivalent Ce, Eu or Yb, the gap in r²SCAN+rVV10 usually opens at the 4f levels, and was 4 to 8 times too narrow in our tests on five oxides.", "r²SCAN+rVV10 can choose the wrong magnetic order, or give one to a crystal that really has none.", "The moment on Ce is the spin alone, without the orbital moment, which opposes the spin and is usually larger."], "caution": "Some of these results are doubtful; see the notes after them.", "structure": {"cell": {"a": 4.105, "b": 14.133, "c": 13.992}, "sites": [["Rb", "4c", 0, 0.1044, 0.25], ["Ce", "8f", 0, 0.3654, 0.0601], ["Cu", "4c", 0, 0.8342, 0.25], ["S", "4a", 0, 0, 0], ["S", "4c", 0, 0.4222, 0.25], ["S", "8f", 0, 0.2606, 0.6144]], "relaxed_in": "r²SCAN+rVV10", "before_relaxation": {"source": "a calculated one, made by putting other elements into a structure from the Materials Project or the Crystallography Open Database and relaxing it with the learned potential PET-OMat", "space_group": "Cmcm", "cell": {"a": 4.104, "b": 14.195, "c": 14.074}, "sites": [["Rb", "4c", 0, 0.1046, 0.25], ["Ce", "8f", 0, 0.3676, 0.0589], ["Cu", "4c", 0, 0.8333, 0.25], ["S", "4a", 0, 0, 0], ["S", "4c", 0, 0.4203, 0.25], ["S", "8f", 0, 0.2588, 0.6118]]}}, "values": {"formation_energy_eV_per_atom": -1.9, "energy_above_hull_meV_per_atom": 0, "cohesive_energy_eV_per_atom": 5.15, "band_gap_eV": 0.27, "gap_is_direct": false, "least_direct_gap_eV": 0.32, "density_g_per_cm3": 4.56, "volume_Å3_per_atom": 25.37, "magnetic_order": "antiferromagnetic", "kind_of_order_is_decided_in_this_method": false, "net_moment_μB_per_formula_unit": 0.0, "dimensions_of_bonding": 3, "is_polar": false, "nearest_neighbours_Å": {"Cu–S": 2.32, "Ce–S": 2.78, "Rb–S": 3.29}, "neighbours": {"Rb": "8 S (2 at 3.29, 4 at 3.39 and 2 at 3.80 Å) [1 more S at 4.49 Å]", "Ce": "6 S at 2.78 to 2.92 Å and 2 Cu at 3.39 Å [CeS₆ octahedron, angles 84 to 95°]", "Cu": "4 S (2 at 2.32 and 2 at 2.40 Å) and 4 Ce at 3.39 Å [CuS₄ tetrahedron, angles 107 to 118°]", "S1": "4 Ce at 2.92 Å and 2 Rb at 3.80 Å", "S2": "2 Cu at 2.40 Å (118° apart), 2 Ce at 2.78 Å and 2 Rb at 3.29 Å", "S3": "1 Cu at 2.32 Å, 3 Ce (2 at 2.82 and 1 at 2.86 Å) and 2 Rb at 3.39 Å"}, "shortest_distances_of_other_pairs_Å": {"Rb–Cu": 3.82}, "lowest_mixture_of_other_formulas": [{"formula": "RbCeCuS3", "space_group": "Cmcm", "share_of_atoms": 0.375, "formation_energy_eV_per_atom": -1.608, "structure_is_by_analogy": true}, {"formula": "Ce2S3", "space_group": "Pnma", "share_of_atoms": 0.312, "formation_energy_eV_per_atom": -2.417, "structure_is_from": "the Materials Project"}, {"formula": "RbCeS2", "space_group": "R-3m", "share_of_atoms": 0.25, "formation_energy_eV_per_atom": -2.128, "structure_is_from": "the Materials Project"}, {"formula": "Cu", "share_of_atoms": 0.062}], "energy_above_that_mixture_meV_per_atom": -10}, "notes_on_the_results": {"notes": ["The lowest orders that were compared lie within 1 meV per magnetic atom of each other, so in this method the crystal would order only below about 10 K, if at all, unless other pairs of spins couple more strongly.", "Through its 6 S, Ce shares edges with 5 Ce and 2 Cu, and corners with 3 Ce (Ce–S–Ce 146 to 180°) and 1 Cu. Through its 4 S, Cu shares edges with 4 Ce, and corners with 2 Ce and 2 Cu (Cu–S–Cu 118°). That count leaves out Rb.", "The relaxed crystal is itself among the listed phases, one built by analogy with a form of RbNd₂CuS₄.", "The magnetic order is undecided, since the lowest states are too close to rank with confidence.", "The gap depends on the order: in r²SCAN+rVV10 and on the same k-points, another state, with a net moment of 1.0 μB per formula unit, has a gap that is 0.09 eV narrower."]}, "run_times": {"relaxation_and_ground_state": ["The learned potential PET-MAD, first guess at the structure, which DFT may not use (16 atoms): 16 s on 4 vCPUs (Intel Xeon).", "r²SCAN+rVV10 single point (16 atoms, 24 k-points, spin-polarised): 2.8 min on 4 vCPUs (Intel Xeon).", "r²SCAN+rVV10 single point, 11 runs (spin-polarised): from 31 s (16 atoms, 81 k-points, light settings) to 12 min (16 atoms, 96 k-points) on 16 vCPUs (Intel Xeon), summing to 30 min.", "r²SCAN+rVV10 relaxation (16 atoms, 96 k-points, spin-polarised, 6 steps): 5.7 min on 16 vCPUs (Intel Xeon).", "r²SCAN+rVV10 single point (16 atoms, 81 k-points, light settings): 18 s on 4 vCPUs (Intel Xeon).", "r²SCAN+rVV10 single point, 9 runs (spin-polarised, light settings): from 14 s (16 atoms, 81 k-points) to 82 s (32 atoms, 40 k-points) on 16 vCPUs (Intel Xeon), summing to 5.8 min.", "r²SCAN+rVV10 single point with band energies, 2 runs (32 atoms, 48 k-points, spin-polarised): 3.2 min (bands at 14 k-points) and 5.8 min (bands at 67 k-points) on 16 vCPUs (Intel Xeon).", "Together these used 14 vCPU-hours."]}}